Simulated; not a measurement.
{"formula": "HgCd(SeCN)4", "space_group": "I-4", "property": "effective masses", "method": {"name": "r²SCAN without spin–orbit coupling or phonons, as the bare bands' conductivity masses, averaged over each edge's carriers at 300 K", "program": "The DFT code and BoltzTraP2 26.3.1", "known_error": "We have no test on bands as narrow as its holes', whose masses depend strongly on the functional, and whose real carriers often hop as small polarons, while in our tests the electrons' masses of 12 semiconductors were 8% off HSE06's."}, "notes": ["A carrier's mass is the harmonic mean over directions.", "The distance to the next band is the least at one k-point, among the states within 0.1 eV of the edge.", "Spin–orbit coupling on its heavy atoms can change the masses markedly.", "Coordinates of k are in the reciprocal axes of the conventional cell.", "The remaining notes are on the crystal's structure and ground state.", "The gap in r²SCAN is typically 20 to 30% too narrow, by our tests."], "structure": {"cell": {"a": 11.777, "c": 4.634}, "sites": [["Hg", "2a", 0, 0, 0], ["Cd", "2c", 0, 0.5, 0.25], ["C", "8g", 0.0777, 0.272, 0.872], ["N", "8g", 0.0488, 0.354, 0.9908], ["Se", "8g", 0.1239, 0.1476, 0.6812]], "relaxed_in": "r²SCAN", "starting_structure": "a calculated one from the Materials Project"}, "values": {"electron_mass_mₑ": 1.3, "electron_masses_by_direction_mₑ": {"in the ab plane": 1.3, "along c": 1.5}, "electron_density_of_states_mass_mₑ": 1.2, "effective_density_of_conduction_states_at_300_K_per_cm3": 3.4e+19, "conduction_bottom_at": "Γ", "distance_to_the_next_conduction_band_eV": 1.78, "hole_mass_mₑ": 7.1, "hole_masses_by_direction_mₑ": {"in the ab plane": 9.4, "along c": 4.8}, "hole_density_of_states_mass_mₑ": 11, "effective_density_of_valence_states_at_300_K_per_cm3": 9.1e+20, "valence_top_at": "near k = (0, 0, 0.35)", "distance_to_the_next_valence_band_eV": 0.09}, "ground_state": {"method": "r²SCAN", "program": "dft", "energy_above_hull_meV_per_atom": 392, "magnetic_order": "none"}, "run_times": {"this_property": ["r²SCAN single point with band energies, 2 runs (14 atoms, 45 k-points): 13 s (bands at 1 k-point) and 19 s (bands at 28 k-points) on 4 vCPUs (AMD EPYC).", "r²SCAN single point with band energies, 4 runs (14 atoms, 45 k-points): from 16 s (bands at 91 k-points) to 39 s (bands at 320 k-points) on 16 vCPUs, summing to 1.8 min.", "BoltzTraP2, band interpolation and Boltzmann transport (14 atoms, 5 bands, 266 irreducible k-points): 4 s on 4 vCPUs (AMD EPYC).", "Together these used 31 vCPU-minutes."]}}